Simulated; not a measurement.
{"formula": "C12H10Cl2N6O8", "space_group": "P-1", "property": "electric field gradients and quadrupole couplings", "method": {"name": "r²SCAN+rVV10", "program": "dft", "known_error": "In our tests on 74 crystals, 83 quadrupole couplings of various elements lay typically 10% from the measured ones, and within 25% four times in five, though small ones can be far off."}, "notes": ["The gradients are for atoms at rest. Vzz is the tensor's principal value of largest size. A coupling is the size of eQVzz/h, for the isotope's tabulated quadrupole moment Q (Stone, IAEA, INDC(NDS)-0833, 2021). A site's number counts its element's sites in the structure's order.", "Our tests had no ²H, and no ¹⁴N in a molecule. Where water or a CH₃, NH₃ or NH₄ group turns, a measured coupling is an average, and can be far smaller."], "caution": "Some of these results are doubtful; see the notes after them.", "values": {"sites": {"C1": {"Vzz_1e21_V_per_m2": 3.51, "asymmetry": 0.24}, "C2": {"Vzz_1e21_V_per_m2": -3.86, "asymmetry": 0.85}, "C3": {"Vzz_1e21_V_per_m2": 4.53, "asymmetry": 0.11}, "C4": {"Vzz_1e21_V_per_m2": -2.58, "asymmetry": 0.48}, "C5": {"Vzz_1e21_V_per_m2": 3.39, "asymmetry": 0.28}, "C6": {"Vzz_1e21_V_per_m2": 2.5, "asymmetry": 0.4}, "H1": {"Vzz_1e21_V_per_m2": 2.57, "asymmetry": 0.16, "isotope": "2H", "quadrupole_coupling_size_MHz": 0.177, "highest_NQR_line_MHz": 0.14}, "H2": {"Vzz_1e21_V_per_m2": 2.77, "asymmetry": 0.03, "isotope": "2H", "quadrupole_coupling_size_MHz": 0.191, "highest_NQR_line_MHz": 0.145}, "H3": {"Vzz_1e21_V_per_m2": 2.76, "asymmetry": 0.05, "isotope": "2H", "quadrupole_coupling_size_MHz": 0.191, "highest_NQR_line_MHz": 0.145}, "H4": {"Vzz_1e21_V_per_m2": 2.74, "asymmetry": 0.06, "isotope": "2H", "quadrupole_coupling_size_MHz": 0.19, "highest_NQR_line_MHz": 0.145}, "H5": {"Vzz_1e21_V_per_m2": 2.91, "asymmetry": 0.05, "isotope": "2H", "quadrupole_coupling_size_MHz": 0.201, "highest_NQR_line_MHz": 0.153}, "O1": {"Vzz_1e21_V_per_m2": 19.7, "asymmetry": 0.09, "isotope": "17O", "quadrupole_coupling_size_MHz": 12.2, "highest_NQR_line_MHz": 3.66}, "O2": {"Vzz_1e21_V_per_m2": 19.4, "asymmetry": 0.01, "isotope": "17O", "quadrupole_coupling_size_MHz": 12.0, "highest_NQR_line_MHz": 3.6}, "O3": {"Vzz_1e21_V_per_m2": 19.5, "asymmetry": 0.02, "isotope": "17O", "quadrupole_coupling_size_MHz": 12.1, "highest_NQR_line_MHz": 3.62}, "O4": {"Vzz_1e21_V_per_m2": 19.5, "asymmetry": 0.03, "isotope": "17O", "quadrupole_coupling_size_MHz": 12.1, "highest_NQR_line_MHz": 3.62}, "N1": {"Vzz_1e21_V_per_m2": 2.24, "asymmetry": 0.18, "isotope": "14N", "quadrupole_coupling_size_MHz": 1.11, "highest_NQR_line_MHz": 0.881}, "N2": {"Vzz_1e21_V_per_m2": -11.6, "asymmetry": 0.21, "isotope": "14N", "quadrupole_coupling_size_MHz": 5.73, "highest_NQR_line_MHz": 4.6}, "N3": {"Vzz_1e21_V_per_m2": -11.6, "asymmetry": 0.22, "isotope": "14N", "quadrupole_coupling_size_MHz": 5.74, "highest_NQR_line_MHz": 4.61}, "Cl": {"Vzz_1e21_V_per_m2": 0.63, "asymmetry": 0.4, "Vzz_axis": "at 58° to its shortest bond (to O)", "isotope": "35Cl", "quadrupole_coupling_size_MHz": 1.24, "highest_NQR_line_MHz": 0.635}}}, "structure": {"cell": {"a": 5.406, "b": 8.479, "c": 8.635, "alpha": 86.99, "beta": 87.43, "gamma": 84.06}, "sites": [["C", "2i", 0.0793, 0.3971, 0.164], ["C", "2i", 0.1086, 0.2339, 0.1551], ["C", "2i", 0.1184, 0.5332, 0.7468], ["C", "2i", 0.2347, 0.7914, 0.6713], ["C", "2i", 0.2786, 0.6284, 0.6646], ["C", "2i", 0.3779, 0.9025, 0.5792], ["H", "2i", 0.0202, 0.9763, 0.7737], ["H", "2i", 0.1475, 0.4053, 0.7402], ["H", "2i", 0.2101, 0.4666, 0.1001], ["H", "2i", 0.2525, 0.1708, 0.0847], ["H", "2i", 0.4342, 0.5789, 0.5941], ["O", "2i", 0.0656, 0.8371, 0.1445], ["O", "2i", 0.3492, 0.6823, 0.3058], ["O", "2i", 0.421, 0.6925, 0.0331], ["O", "2i", 0.4654, 0.9185, 0.1763], ["N", "2i", 0.0456, 0.8546, 0.7628], ["N", "2i", 0.263, 0.0478, 0.5476], ["N", "2i", 0.3889, 0.1488, 0.4662], ["Cl", "2i", 0.3282, 0.7819, 0.1652]], "relaxed_in": "r²SCAN+rVV10", "starting_structure": "a measured one from the Crystallography Open Database"}, "ground_state": {"method": "r²SCAN+rVV10", "program": "dft", "energy_above_hull_meV_per_atom": 697, "magnetic_order": "none"}, "notes_on_the_results": {"notes": ["By Löwdin's projections, Cl's p orbital along the axis of Vzz holds 1.01 electrons, and the two across it 1.01 each on average. These counts move charge from anions to cations, so they compare only between sites with like neighbours, and to about 0.03 electron. In our tests an imbalance of under 0.2 electron followed the gradient poorly.", "Where the asymmetry is near 1, Vzz's sign and axis say little.", "The remaining notes are on the crystal's structure and ground state.", "Its volume ends 6% smaller than in the measured structure from which it began. The calculation leaves out thermal and zero-point expansion.", "In our tests on crystals of molecules, so narrow a gap in r²SCAN+rVV10 was typically 25 to 40% narrower than HSE06's, which may itself be too narrow."]}, "run_times": {"this_property": ["r²SCAN+rVV10 single point with electric field gradients (38 atoms, 112 k-points): 14 s on 16 vCPUs (AMD EPYC).", "r²SCAN+rVV10 single point (38 atoms, 112 k-points): 26 s on 16 vCPUs (AMD EPYC).", "Together these used 11 vCPU-minutes."]}}